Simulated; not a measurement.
{"formula": "SrSiO3", "space_group": "Pm-3m", "property": "self-trapping of a carrier as a small polaron", "of": {"carrier": "electron"}, "method": {"name": "r²SCAN supercell at one k-point, searched from several distortions in PBEsol, with the carrier's self-interaction avoided by taking its energy from an orbital of the distorted, neutral cell and its forces from a run with a twentieth of it, and corrected for the cell's size", "program": "VASP 6.6.1, with our DFT code for the permittivities, and pydefect 0.10.1 for the correction", "known_error": "In 34 cases in oxides and halides, of which only three were free holes, it agreed with measurement on whether a carrier traps itself."}, "notes": ["A starting distortion around a single atom was calculated for Si, and for no other element.", "The remaining notes are on the crystal's structure and ground state.", "The gap in r²SCAN is typically 20 to 30% too narrow, by our tests."], "caution": "The crystal's structure or ground state is in some doubt; see the notes after the results.", "structure": {"cell": {"a": 3.658}, "sites": [["Sr", "1a", 0, 0, 0], ["Si", "1b", 0.5, 0.5, 0.5], ["O", "3c", 0, 0.5, 0.5]], "relaxed_in": "r²SCAN", "starting_structure": "a calculated one from the Materials Project"}, "values": {"trapping_energy_eV": 0.0}, "ground_state": {"method": "r²SCAN", "program": "our DFT code", "energy_above_hull_meV_per_atom": 278, "magnetic_order": "none"}, "notes_on_the_results": {"notes": ["The supercell has 80 atoms, and its images lie 10.3 Å apart. In that cell, at one mean-value k-point, away from Γ, VASP relaxed two starting distortions with PBEsol, in which none bound the electron, and then the likeliest that hadn't stayed localised with r²SCAN. In r²SCAN, at that k-point, the undistorted cell's lowest empty orbital is 73% on Si and 27% on O, counting only what lies within spheres about the atoms, which would miss much of it if it is s-like.", "No self-trapped electron was found. Held on a single Si (one with 6 O neighbours), it costs 0.91 eV more than a free electron at the conduction-band bottom, and is on the verge of spreading out. So the trapping energy is given as 0. A large polaron, wider than the cell, isn't ruled out.", "The remaining notes are on the crystal's structure and ground state.", "The crystal lies 278 meV per atom above another structure of this formula, a measured one (COD 2006166) in space group C2/c."]}, "run_times": {"this_property": ["Our DFT code, r²SCAN single point (5 atoms, 256 k-points): 5 s on 4 vCPUs (Intel Xeon Platinum 8259CL).", "Our DFT code, r²SCAN DFPT Γ-point phonons, permittivity and Born charges with their ground state (5 atoms, 256 k-points, further k-points of its own for the field's response): 11 s on 4 vCPUs (AMD EPYC).", "pydefect, finite-size charge corrections, 2 runs: 2 to 3 s each on 4 vCPUs (Intel Xeon)."]}}